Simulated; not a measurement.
{"formula": "Ag5Cu3(PO4)4", "space_group": "C2/c", "property": "relaxed structure and formation energy", "method": {"name": "r²SCAN+U (U = 3 eV on Cu)", "program": "dft", "known_error": "On oxides, oxysalts and halides of mono- and divalent Cu in our tests, each left out of the fit of its elements' energies, it missed measured formation enthalpies by 0.02 eV per atom on average. Its competing phases and elements may have used any of our builds. Put on one zero, their energies agreed within 0.13 meV per atom in nine of ten, but about one magnetic run in fifty ended in another state."}, "notes": ["The hull is built from a list of measured and predicted phases of these elements, in the same method. Most of those were relaxed by a learned potential and then loosely by DFT, which in a few left the potential's cell as it was.", "The energies of the metals with a U, and of O₂, F₂ and Cl₂, each have a shift that is fitted to measured formation enthalpies.", "A label such as Ag1 counts that element's sites, in the structure's order.", "The formation energy is relative to fcc Ag, Cu's fitted energy, black P (measured enthalpies usually start from red P or else from white P, which lies higher) and O₂'s fitted energy.", "Our list of phases has no other structure of this formula, so none was compared.", "Its gap is called direct or indirect in the zone of the magnetic cell, which is twice as large as the crystal's primitive cell and folds its bands.", "In our tests on ten oxides and oxychlorides of divalent Cu, the gap in r²SCAN with a U missed measured ones by 0.4 eV on average, and was from 1.0 too narrow to 0.4 too wide.", "r²SCAN+U can choose the wrong magnetic order, or give one to a crystal that really has none.", "Where Cu is beyond divalent, the gap and the moments can be false: r²SCAN with a U gave both to LaCuO₃, whose films are paramagnetic metals (Wang et al., arXiv:2504.07369, 2025)."], "caution": "Some of these results are doubtful; see the notes after them.", "values": {"formation_energy_eV_per_atom": -1.532, "energy_above_hull_meV_per_atom": 19, "band_gap_eV": 0.21, "gap_is_direct": false, "least_direct_gap_eV": 0.24, "density_g_per_cm3": 5.36, "volume_Å3_per_atom": 12.28, "magnetic_order": "antiferromagnetic", "kind_of_order_is_decided_in_this_method": true, "net_moment_μB_per_formula_unit": 0.0, "dimensions_of_bonding": 3, "is_polar": false, "nearest_neighbours_Å": {"P–O": 1.52, "Cu–O": 1.92, "Ag–O": 2.21}, "neighbours": {"Ag1": "6 O (2 at 2.22, 2 at 2.42 and 2 at 2.59 Å)", "Ag2": "7 O at 2.44 to 2.73 Å and 1 Ag at 2.93 Å [1 more O at 3.12 Å]", "Ag3": "6 O at 2.21 to 2.83 Å and 1 Ag at 2.93 Å", "Cu1": "4 O (2 at 1.92 and 2 at 2.03 Å) [CuO₄ square]", "Cu2": "5 O at 1.92 to 2.17 Å [distorted CuO₅ square pyramid]", "P1 and P2": "4 O at 1.52 to 1.57 Å", "O1 and O8": "1 P at 1.55 to 1.57 Å, 1 Cu at 1.92 to 2.00 Å (P–O–Cu 114 to 125°) and 2 Ag at 2.42 to 2.66 Å", "O2": "1 P at 1.55 Å and 2 Ag at 2.21 and 2.22 Å", "O3": "1 P at 1.52 Å, 1 Cu at 2.17 Å (P–O–Cu 125°) and 1 Ag at 2.44 Å", "O4": "1 P at 1.56 Å, 1 Cu at 1.94 Å (P–O–Cu 148°) and 3 Ag (1 at 2.63, 1 at 2.67 and 1 at 2.72 Å)", "O5": "1 P at 1.52 Å, 1 Cu at 1.92 Å (P–O–Cu 130°) and 1 Ag at 2.59 Å", "O6": "1 P at 1.54 Å and 4 Ag (3 at 2.26 to 2.51 and 1 at 2.83 Å)", "O7": "1 P at 1.57 Å, 2 Cu at 2.03 and 2.13 Å and 1 Ag at 2.73 Å"}, "shortest_distances_of_other_pairs_Å": {"Ag–P": 2.94, "Ag–Cu": 3.23, "Cu–Cu": 3.53}, "lowest_mixture_of_other_formulas": [{"formula": "Cu3(PO4)2", "space_group": "P-1", "share_of_atoms": 0.464, "formation_energy_eV_per_atom": -1.772, "structure_is_from": "the Materials Project"}, {"formula": "Ag3PO4", "space_group": "C2/c", "share_of_atoms": 0.286, "formation_energy_eV_per_atom": -1.308, "structure_is_by_analogy": true}, {"formula": "Ag2PO4", "space_group": "Fddd", "share_of_atoms": 0.25, "formation_energy_eV_per_atom": -1.42, "structure_is_by_analogy": true}], "energy_above_that_mixture_meV_per_atom": 19}, "structure": {"cell": {"a": 18.491, "b": 5.015, "c": 16.405, "beta": 115.32}, "sites": [["Ag", "4e", 0, 0.1693, 0.25], ["Ag", "8f", 0.1307, 0.222, 0.1193], ["Ag", "8f", 0.1764, 0.2346, 0.7421], ["Cu", "4c", 0.25, 0.25, 0], ["Cu", "8f", 0.1007, 0.2313, 0.468], ["P", "8f", 0.0106, 0.3054, 0.6062], ["P", "8f", 0.2197, 0.2461, 0.3782], ["O", "8f", 0.0028, 0.3886, 0.1197], ["O", "8f", 0.0474, 0.1689, 0.7001], ["O", "8f", 0.0705, 0.1905, 0.9552], ["O", "8f", 0.0758, 0.2724, 0.5706], ["O", "8f", 0.1379, 0.2953, 0.3772], ["O", "8f", 0.2135, 0.3108, 0.2837], ["O", "8f", 0.2157, 0.0716, 0.5497], ["O", "8f", 0.2484, 0.0476, 0.9002]], "relaxed_in": "r²SCAN+U (U = 3 eV on Cu)", "before_relaxation": {"source": "a calculated one from the Materials Project", "space_group": "C2/c", "cell": {"a": 17.871, "b": 5.165, "c": 17.005, "beta": 114.92}, "sites": [["Ag", "4e", 0, 0.2273, 0.25], ["Ag", "8f", 0.1349, 0.2204, 0.1221], ["Ag", "8f", 0.1764, 0.2451, 0.7496], ["Cu", "4c", 0.25, 0.25, 0], ["Cu", "8f", 0.1017, 0.2235, 0.4755], ["P", "8f", 0.0079, 0.3116, 0.6023], ["P", "8f", 0.2172, 0.2336, 0.3791], ["O", "8f", 0.0043, 0.3814, 0.095], ["O", "8f", 0.0393, 0.2325, 0.6983], ["O", "8f", 0.077, 0.2037, 0.956], ["O", "8f", 0.0802, 0.2207, 0.5772], ["O", "8f", 0.1302, 0.2704, 0.377], ["O", "8f", 0.2124, 0.2993, 0.2883], ["O", "8f", 0.2192, 0.0806, 0.55], ["O", "8f", 0.2491, 0.0514, 0.9019]]}}, "notes_on_the_results": {"notes": ["DFT reaches this structure both by itself and after a learned potential has taken the relaxation's first steps. No distortion of lower symmetry was looked for, except any that an order of spins or orbitals brings, so the crystal may be unstable against one.", "The crystal's relaxation moved far from the starting structure.", "Through its 6 O, Ag1 shares edges with 2 Cu, and corners with 4 Ag (Ag–O–Ag 103 to 123°) and 6 P. Through its 7 O, Ag2 shares a face with 1 Cu, edges with 3 Ag, 1 Cu and 1 P, and corners with 3 Ag, 2 Cu and 5 P. Through its 6 O, Ag3 shares edges with 5 Ag and 2 P, and corners with 3 Ag (Ag–O–Ag 123 to 147°), 2 Cu and 2 P. Through its 4 O, Cu1 shares edges with 2 Ag, and corners with 2 Ag, 2 Cu (Cu–O–Cu 117°) and 4 P. Through its 5 O, Cu2 shares a face with 1 Ag, an edge with 1 Ag, and corners with 3 Ag, 1 Cu (Cu–O–Cu 117°) and 5 P. Through its 4 O, P1 shares edges with 2 Ag, and corners with 4 Ag and 3 Cu. Through its 4 O, P2 shares an edge with 1 Ag, and corners with 6 Ag and 4 Cu.", "The Ag₃PO₄ in the mixture lies 12 meV per atom below a measured form, which is in space group P-43n (COD 1007043).", "Occupations of the d shells' natural orbitals, out of 1 for each spin, with U = 3 eV on Cu: Cu1, majority 1.00 × 3, 0.99, 0.98 and minority 1.00 × 3, 0.98, 0.32; Cu2, majority 1.00 × 3, 0.99 × 2 and minority 1.00 × 3, 0.99, 0.29.", "The electrons with a U may settle in several states, and this is the lowest that a search found in this cell.", "The relaxed crystal is itself among the listed phases, one from the Materials Project, and the Materials Project or the COD lists a sample in its space group. That sample probably holds hydrogen, which this structure lacks."]}, "run_times": {"relaxation_and_ground_state": ["The learned potential PET-MAD, first guess at the structure, which DFT may not use (56 atoms): 15 s on 4 vCPUs (Intel Xeon).", "r²SCAN+U single point, 56 runs: from 11 s (56 atoms, 25 k-points, light settings) to 7.1 min (112 atoms, 40 k-points, spin-polarised) on 16 vCPUs, summing to 62 min.", "r²SCAN+U search for the lowest filling of the orbitals, 2 runs (56 atoms, 5 k-points, spin-polarised, light settings): 3.0 to 3.2 min each on 4 vCPUs (Intel Xeon).", "r²SCAN+U search for the lowest filling of the orbitals (112 atoms, 3 k-points, spin-polarised, light settings): 89 s on 16 vCPUs (AMD EPYC).", "r²SCAN+U relaxation, 2 runs (56 atoms, spin-polarised): 2.1 min (36 k-points, 10 steps) and 3.3 min (80 k-points, 12 steps) on 16 vCPUs (AMD EPYC).", "r²SCAN+U single point with band energies, 2 runs (112 atoms, 40 k-points, spin-polarised): 3.2 min (bands at 19 k-points) and 5.5 min (bands at 51 k-points) on 16 vCPUs (AMD EPYC).", "Together these used 21 vCPU-hours."]}}